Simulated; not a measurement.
{"formula": "P2Se2O9", "space_group": "Cc", "property": "electronic permittivity and Born charges", "method": {"name": "HSE06 perturbation theory, with the ions held, on the structure from r²SCAN", "program": "dft", "known_error": "In our tests of HSE06 on 19 crystals without moments, the electronic permittivity was typically 2% from the measured one, and at worst 35% too low."}, "notes": ["The indices and the reflectance, at normal incidence, hold well below the gap and above the vibrations, and the polarisability is by Clausius and Mossotti's relation. A single permittivity is a mean over directions, and the single index and the reflectance follow from the mean electronic permittivity. The principal indices are listed lowest first, and the birefringence is their spread.", "Tensors have x along a and y in the plane of a and b, and a Born tensor is that of the atom at its site's listed position, with a row for each direction of the field. An element's sites are numbered in the structure's order.", "The structure's stability wasn't tested in HSE06.", "The remaining notes are on the crystal's structure and ground state.", "The gap in r²SCAN is typically 20 to 30% too narrow, by our tests."], "values": {"electronic_permittivity": 3.78, "refractive_index": 1.95, "principal_refractive_indices": [1.874, 1.934, 2.025], "birefringence": 0.15, "reflectance_below_the_gap": 0.103, "electronic_polarisability_Å3_per_formula_unit": 17.8, "electronic_permittivity_tensor": [[4.09, 0, -0.07], [0, 3.74, 0], [-0.07, 0, 3.52]], "born_charges_e": [{"site": "P1", "mean": 4.76, "tensor": [[5.0, -1.02, 0.74], [0.58, 5.02, 1.97], [-0.3, -1.16, 4.25]]}, {"site": "P2", "mean": 4.2, "tensor": [[5.09, -0.55, -1.61], [-0.36, 3.79, -0.66], [-0.24, 1.32, 3.71]]}, {"site": "Se1", "mean": 5.12, "tensor": [[6.82, 0.48, 0.48], [-0.23, 5.32, -1.05], [-0.02, -0.4, 3.2]]}, {"site": "Se2", "mean": 4.98, "tensor": [[4.48, 0.9, -0.59], [0.98, 4.53, 0.58], [-0.2, 0.69, 5.94]]}, {"site": "O1", "mean": -2.24, "tensor": [[-1.37, 0.62, -0.57], [0.27, -3.25, 0.93], [-0.4, 1.62, -2.1]]}, {"site": "O2", "mean": -1.98, "tensor": [[-2.07, -0.1, 2.0], [-0.04, -0.84, 0.37], [1.1, 0.17, -3.02]]}, {"site": "O3", "mean": -2.09, "tensor": [[-2.32, 0.82, 1.05], [0.57, -2.1, -0.45], [1.03, -1.14, -1.84]]}, {"site": "O4", "mean": -2.17, "tensor": [[-1.11, -0.46, -0.87], [-0.47, -1.98, -1.49], [-0.52, -1.12, -3.42]]}, {"site": "O5", "mean": -2.22, "tensor": [[-3.29, 1.76, -0.44], [1.72, -2.24, -0.08], [-0.09, 0.11, -1.11]]}, {"site": "O6", "mean": -2.3, "tensor": [[-3.42, 1.43, 0.2], [1.89, -2.21, -0.09], [0.11, -0.2, -1.27]]}, {"site": "O7", "mean": -2.13, "tensor": [[-3.12, 1.42, 0.09], [1.13, -2.08, -0.13], [0.26, -0.59, -1.18]]}, {"site": "O8", "mean": -2.31, "tensor": [[-3.59, 1.84, 0.17], [1.28, -2.15, -0.01], [-0.31, 0.4, -1.17]]}, {"site": "O9", "mean": -1.63, "tensor": [[-1.1, 0.6, -0.65], [0.37, -1.8, 1.08], [-0.39, 1.09, -1.98]]}]}, "structure": {"cell": {"a": 5.175, "b": 13.237, "c": 9.312, "beta": 103.19}, "sites": [["P", "4a", 0, 0.0973, 0], ["P", "4a", 0.066, 0.1876, 0.5842], ["Se", "4a", 0.0278, 0.4627, 0.0449], ["Se", "4a", 0.2495, 0.1985, 0.2936], ["O", "4a", 0.01, 0.204, 0.9454], ["O", "4a", 0.0151, 0.1863, 0.4085], ["O", "4a", 0.0384, 0.2922, 0.6418], ["O", "4a", 0.0669, 0.0952, 0.1736], ["O", "4a", 0.1979, 0.027, 0.947], ["O", "4a", 0.2181, 0.4466, 0.4419], ["O", "4a", 0.3513, 0.1473, 0.6399], ["O", "4a", 0.3644, 0.3861, 0.1244], ["O", "4a", 0.4888, 0.1071, 0.3776]], "relaxed_in": "r²SCAN", "starting_structure": "a guess, made by putting other elements into another crystal's structure, and relaxing or resizing it with learned potentials"}, "ground_state": {"method": "r²SCAN", "program": "dft", "energy_above_hull_meV_per_atom": 36, "magnetic_order": "none"}, "run_times": {"this_property": ["HSE06 single point (26 atoms, 12 k-points): 19 s on 16 vCPUs (AMD EPYC).", "HSE06 DFPT permittivity and Born charges with their ground state (26 atoms, 12 k-points, further k-points of its own for the field's response): 1.9 min on 16 vCPUs (Intel Xeon).", "Together these used 35 vCPU-minutes."]}}